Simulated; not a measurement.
{"formula": "MgGaVO4", "space_group": "P4_122", "property": "magnetic ordering temperature, exchange couplings and magnons", "method": {"name": "r²SCAN linear response, with a classical Monte Carlo", "program": "The DFT code and UppASD 6.0.2"}, "notes": ["These values belong to the calculated collinear order, which may well not be the real one, and another order would have others.", "The spins are turned slightly, with all the electrons free to relax, and the energy is mapped on E = −Σ J e·e over pairs of unit vectors, so a positive J favours parallel spins.", "The magnons are from linear spin-wave theory without anisotropy.", "The response leaves out the U with which the crystal was relaxed.", "The Curie–Weiss temperature is much rougher than an ordering temperature, and can have the wrong sign where couplings compete.", "A coupling's neighbours are the number of such pairs that an atom of its first site has, on average.", "With the same couplings, quantum spins S would have mean-field and Curie–Weiss temperatures (S + 1)/S times as large as these classical ones.", "The remaining notes are on the crystal's structure and ground state.", "In our tests on oxides, the gap in r²SCAN with a U missed measured ones by 0.5 eV on average, and was about as often too wide as too narrow.", "r²SCAN+U can choose the wrong magnetic order, or give one to a crystal that really has none."], "values": {"neel_temperature_K": 42, "mean_field_temperature_K": 280, "curie_weiss_temperature_K": -291, "model_keeps_the_order": true, "magnon_bandwidth_meV": 75, "fastest_magnon_speed_km_per_s": 23, "slowest_magnon_speed_km_per_s": 5.5, "mean_spins_with_what_they_induce_μB": {"V": 1.91}, "chief_couplings": [{"pair": "V–V", "distance_Å": 2.95, "neighbours": 2, "spins": "opposed", "J_meV": -36.7}, {"pair": "V–V", "distance_Å": 5.09, "neighbours": 4, "spins": "opposed", "J_meV": -0.16}, {"pair": "V–V", "distance_Å": 5.12, "neighbours": 2, "spins": "parallel", "J_meV": -0.8}, {"pair": "V–V", "distance_Å": 5.12, "neighbours": 2, "spins": "parallel", "J_meV": -0.2}]}, "structure": {"cell": {"a": 5.863, "c": 8.391}, "sites": [["Mg", "4a", 0, 0.2485, 0], ["Ga", "4c", 0.2486, 0.2486, 0.375], ["V", "4b", 0.5, 0.2501, 0], ["O", "8d", 0.0127, 0.2567, 0.7522], ["O", "8d", 0.2555, 0.4904, 0.9956]], "relaxed_in": "r²SCAN+U (U = 1 eV on V)", "starting_structure": "a calculated one from the Open Quantum Materials Database"}, "ground_state": {"method": "r²SCAN+U", "program": "dft", "energy_above_hull_meV_per_atom": 0, "magnetic_order": "antiferromagnetic"}, "notes_on_the_results": {"notes": ["In this calculation it is an insulator.", "All of one atom's couplings add up to: V +72.5 meV. In such a sum each counts as positive where it favours this order. The model fades them out between 7 and 14 Å, and each sum is of the faded ones, though the chief couplings are given whole. In the model, parallel spins lie 74 meV per spin above this order, with the structure held.", "In the model this order is stable against every small turn, so no spiral, canting or other order lies lower.", "The response is on a k-mesh of 108 points, with a smearing of 0.05 eV."]}, "run_times": {"this_property": ["r²SCAN single point (28 atoms, 64 k-points, spin-polarised, light settings): 21 s on 16 vCPUs (AMD EPYC).", "r²SCAN single point with exchange couplings (28 atoms, 108 k-points, spin-polarised): 6.6 min on 16 vCPUs (Intel Xeon).", "UppASD, classical Heisenberg Monte Carlo temperature scan with the model's ground state and spin waves (4 spins and 300 couplings per cell, supercells of some thousands of spins): 96 s on 2 vCPUs (AMD EPYC).", "Together these used 1.9 vCPU-hours."]}}